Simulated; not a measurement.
{"formula": "MgCrP2O7", "space_group": "P-1", "property": "effective masses", "method": {"name": "r²SCAN+U without spin–orbit coupling or phonons, as the bare bands' conductivity masses, averaged over each edge's carriers at 300 K", "program": "The DFT code and BoltzTraP2 26.3.1"}, "notes": ["A carrier's mass is the harmonic mean over directions.", "The distance to the next band is the least at one k-point, among the states within 0.1 eV of the edge.", "A density-of-states mass is that of one band with both spins which would hold as many carriers.", "The moments are held in their order, which a real crystal may have lost at 300 K. Another order, even of nearly the same energy, can halve or double a heavy mass.", "Values are capped at 50 mₑ. A heavier mass is only rough, and the interpolation's noise can make it far too light.", "These masses can depend strongly on the U, and with the same U two codes differed by a quarter in one of our tests. Real carriers in such a crystal may hop as small polarons, which are left out.", "Coordinates of k are in the reciprocal axes of the conventional cell.", "The remaining notes are on the crystal's structure and ground state.", "In our tests on oxides, the gap in r²SCAN with a U missed measured ones by 0.5 eV on average, and was about as often too wide as too narrow.", "r²SCAN+U can choose the wrong magnetic order, or give one to a crystal that really has none."], "caution": "Some of these results are doubtful; see the notes after them.", "structure": {"cell": {"a": 5.408, "b": 6.433, "c": 7.436, "alpha": 80.86, "beta": 87.14, "gamma": 71.9}, "sites": [["Mg", "2i", 0.1694, 0.3438, 0.3553], ["Cr", "2i", 0.2206, 0.8404, 0.823], ["P", "2i", 0.2765, 0.8005, 0.3805], ["P", "2i", 0.3171, 0.3139, 0.9094], ["O", "2i", 0.1046, 0.6528, 0.4301], ["O", "2i", 0.1174, 0.0436, 0.3239], ["O", "2i", 0.1464, 0.5436, 0.8257], ["O", "2i", 0.2013, 0.1346, 0.891], ["O", "2i", 0.3984, 0.3105, 0.1046], ["O", "2i", 0.411, 0.7251, 0.195], ["O", "2i", 0.4778, 0.7741, 0.5219]], "relaxed_in": "r²SCAN+U (U = 1 eV on Cr)", "starting_structure": "a calculated one from the Alexandria database"}, "values": {"electron_mass_mₑ": 3.2, "electron_masses_by_direction_mₑ": {"along b": 1.1, "at 18° from [101]": 36, "at 17° from [10−1]": "over 50"}, "electron_density_of_states_mass_mₑ": 5.8, "effective_density_of_conduction_states_at_300_K_per_cm3": 3.5e+20, "conduction_bottom_at": "zone-boundary point k = (0.5, 0, 0.5)", "distance_to_the_next_conduction_band_of_its_spin_eV": 0.23, "distance_to_the_conduction_bottom_of_the_other_spin_eV": 1.25, "hole_mass_mₑ": 14, "hole_masses_by_direction_mₑ": {"along c": 5.3, "at 15° from a": "over 50", "at 15° from the normal to the ac plane": "over 50"}, "hole_density_of_states_mass_mₑ": 14, "effective_density_of_valence_states_at_300_K_per_cm3": 1.3e+21, "valence_top_at": "zone-boundary point k = (0.5, 0, 0.5)", "distance_to_the_next_valence_band_of_its_spin_eV": 0.0, "distance_to_the_valence_top_of_the_other_spin_eV": 2.33}, "ground_state": {"method": "r²SCAN+U", "program": "dft", "energy_above_hull_meV_per_atom": 11, "magnetic_order": "ferromagnetic", "kind_of_order_is_decided_in_this_method": false}, "notes_on_the_results": {"notes": ["Electrons, whose edge lies at the zone-boundary point k = (0.5, 0, 0.5): 1.09 mₑ along b, 36.3 at 18° from [101] and 300 at 17° from [10−1], with a harmonic mean of 3.16. Their density-of-states mass, that of one band with both spins which would hold as many carriers as all their valleys do, is 5.79 mₑ. At the edge's own wavevector, the next band of its spin lies 0.32 eV higher. Among the states within 0.1 eV of the edge, that vertical distance falls to about 0.23 eV. The other spin's edge lies about 1.25 eV higher.", "Holes, whose edge lies at the zone-boundary point k = (0.5, 0, 0.5): 5.34 mₑ along c, 68 at 15° from a and 110 at 15° from the normal to the ac plane, with a harmonic mean of 14.2. Their density-of-states mass, that of one band with both spins which would hold as many carriers as all their valleys do, is 13.6 mₑ. At the edge's own wavevector, the next band of its spin lies 0.07 eV lower. Among the states within 0.1 eV of the edge, that vertical distance falls to zero. The other spin's edge lies about 2.33 eV lower.", "The gap of these bands, 2.48 eV, is well under HSE06's, 4.31, but HSE06 can overstate the gaps of such compounds, so either may be the nearer.", "The remaining notes are on the crystal's structure and ground state.", "The magnetic order is undecided, since the lowest states are too close to rank with confidence.", "The gap depends on the order: in r²SCAN+U and on the same k-points, another state, with opposed spins and no net moment, has a gap that is 0.18 eV wider."], "on_the_method": {"known_error": "We have no test on magnets or on bands as narrow as its electrons' and holes', whose masses depend strongly on the functional and the U, and whose real carriers often hop as small polarons."}}, "run_times": {"this_property": ["r²SCAN+U single point with band energies, 6 runs (22 atoms, 192 k-points, spin-polarised): from 23 s (bands at 1 k-point) to 82 s (bands at 320 k-points) on 16 vCPUs, summing to 5.1 min.", "BoltzTraP2, band interpolation and Boltzmann transport (22 atoms, 5 bands, 650 irreducible k-points): 8 s on 4 vCPUs (Intel Xeon).", "Together these used 82 vCPU-minutes."]}}